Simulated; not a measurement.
{"formula": "Zr2Te4O11Cl2", "space_group": "P-1", "property": "Bader charges", "method": {"name": "r²SCAN+rVV10, with Bader's analysis of the density", "program": "our DFT code", "known_error": "In our tests on over 100 crystals, our DFT code's and VASP's mean charges of an element differed by 0.01 e in the median, and by about 0.3 e at most, in perchlorates, where our DFT code's match a calculation with all the electrons."}, "notes": ["Sites are numbered by element in the order of the structure's list, and are given only where an element's atoms differ by 0.05 e or more.", "A Bader charge is not an oxidation state: in a salt it's usually smaller, and in an alloy it also counts how the atoms share the space.", "Our own script averages the atoms' charges, and gives any maximum of the density on a bond between two like atoms of a non-metal or metalloid to those atoms.", "The values leave out spin–orbit coupling.", "The remaining notes are on the crystal's structure and ground state.", "The gap in r²SCAN+rVV10 is typically 20 to 30% too narrow, by our tests."], "values": {"mean_charges_e": {"Zr": 2.76, "Te": 2.41, "Cl": -0.69, "O": -1.26}, "charges_of_unlike_sites_e": {"Te1": 2.46, "Te2": 2.39, "Te3": 2.4, "Te4": 2.41}, "mean_basin_volumes_Å3": {"Zr": 9.9, "Te": 18.7, "Cl": 29.8, "O": 15.0}}, "structure": {"cell": {"a": 7.81, "b": 9.304, "c": 10.255, "alpha": 110.14, "beta": 107.62, "gamma": 98.93}, "sites": [["Zr", "2i", 0.1136, 0.3889, 0.3808], ["Zr", "2i", 0.3753, 0.1099, 0.1091], ["Te", "2i", 0.0148, 0.2705, 1.0014], ["Te", "2i", 0.2194, 0.0282, 0.7363], ["Te", "2i", 0.2554, 0.5006, 0.7919], ["Te", "2i", 0.483, 0.771, 0.4692], ["Cl", "2i", 0.1031, 0.8816, 0.3716], ["Cl", "2i", 0.3672, 0.6078, 0.1083], ["O", "2i", 0.0704, 0.8272, 0.6773], ["O", "2i", 0.0691, 0.6055, 0.8316], ["O", "2i", 0.1089, 0.4905, 0.6], ["O", "2i", 0.1765, 0.1381, 0.9173], ["O", "2i", 0.1728, 0.9114, 0.0553], ["O", "2i", 0.1836, 0.2597, 0.1773], ["O", "2i", 0.2917, 0.5907, 0.4141], ["O", "2i", 0.3242, 0.3256, 0.5122], ["O", "2i", 0.415, 0.0116, 0.8923], ["O", "2i", 0.4419, 0.6762, 0.837], ["O", "2i", 0.4889, 0.1333, 0.3302]], "relaxed_in": "r²SCAN+rVV10", "starting_structure": "a measured one from the Crystallography Open Database"}, "ground_state": {"method": "r²SCAN+rVV10", "program": "our DFT code", "energy_above_hull_meV_per_atom": 0, "magnetic_order": "none"}, "run_times": {"this_property": ["Our DFT code, r²SCAN+rVV10 single point with Bader charges (38 atoms, 80 k-points): 49 s on 16 vCPUs (AMD EPYC)."]}}